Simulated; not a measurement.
{"formula": "NaCuPS4", "space_group": "I4/mcm", "property": "band gap", "method": {"name": "HSE06, without phonons or spin–orbit coupling", "program": "dft", "known_error": "In our tests on 44 magnetic insulators of 3d metals, HSE06 missed the measured gap, mostly an edge of absorption, by 0.7 eV on average, and was usually too wide."}, "notes": ["Whether the gap is direct is judged in the zone of the magnetic cell, which is twice as large as the crystal's primitive cell and folds its bands.", "The remaining notes are on the crystal's structure and ground state.", "r²SCAN can choose the wrong magnetic order, or give one to a crystal that really has none."], "values": {"band_gap_eV": 1.66, "gap_type": "direct", "least_direct_gap_eV": 1.66, "sizes_of_the_largest_moments_within_atomic_spheres_μB": {"Cu": 0.44}}, "structure": {"cell": {"a": 7.357, "c": 12.062}, "sites": [["Na", "4a", 0, 0, 0.25], ["Cu", "4d", 0, 0.5, 0], ["P", "4b", 0, 0.5, 0.25], ["S", "16l", 0.1507, 0.6507, 0.1404]], "relaxed_in": "r²SCAN", "starting_structure": "a calculated one, made by putting other elements into a structure from the Materials Project or the Crystallography Open Database and relaxing it with the learned potential PET-OMat"}, "ground_state": {"method": "r²SCAN", "program": "dft", "energy_above_hull_meV_per_atom": 9, "band_gap_eV": 0.54, "magnetic_order": "antiferromagnetic"}, "run_times": {"this_property": ["HSE06 single point with band energies (28 atoms, 18 k-points, bands at 6 k-points, spin-polarised): 44 s on 32 vCPUs (Intel Xeon)."]}}